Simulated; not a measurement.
{"formula": "C20H18Br4Cl2I2N2O2", "space_group": "P-1", "property": "relaxed structure and formation energy", "method": {"name": "r²SCAN+rVV10", "program": "dft", "known_error": "On molecular and organic crystals with hydrogen in our tests, none with a Hubbard U, it put 14 formation energies 0.1 eV per atom below their measured enthalpies, and made volumes 5% too small, on average. Its competing phases and elements may have used any of our builds. Put on one zero, their energies agreed within 0.13 meV per atom in nine of ten, but about one magnetic run in fifty ended in another state."}, "notes": ["The values with spin–orbit coupling rest on a further run, with no atom moved. All the others leave it out.", "The hull is built from a list of measured and predicted phases of these elements, in the same method. Most of those were relaxed by a learned potential and then loosely by DFT, which in a few left the potential's cell as it was.", "The formation energy leaves out zero-point energy, which matters with so much hydrogen.", "The cohesive energy is relative to free atoms, and not to free molecules.", "An organic compound can lie far above the hull and still keep, since its bonds change only over high barriers.", "The groups are judged by their atoms' distances, and leave out bonds to metals.", "A label such as C1 counts that element's sites, in the structure's order.", "Our list of phases has no other structure of this formula, so none was compared.", "With spin–orbit coupling a gap in r²SCAN+rVV10 is usually too narrow, so it needn't be nearer the real one than the gap without."], "caution": "Some of these results are doubtful; see the notes after them.", "structure": {"cell": {"a": 8.352, "b": 8.985, "c": 9.19, "alpha": 107.67, "beta": 93.3, "gamma": 95.72}, "sites": [["C", "2i", 0.0397, 0.3874, 0.2902], ["C", "2i", 0.1077, 0.8787, 0.7828], ["C", "2i", 0.1313, 0.203, 0.3997], ["C", "2i", 0.164, 0.5, 0.3721], ["C", "2i", 0.2405, 0.9011, 0.6832], ["C", "2i", 0.2607, 0.3108, 0.4792], ["C", "2i", 0.2762, 0.4623, 0.4681], ["C", "2i", 0.3385, 0.4221, 0.9586], ["C", "2i", 0.3936, 0.556, 0.9036], ["C", "2i", 0.4402, 0.3641, 0.0405], ["H", "2i", 0.0514, 0.5913, 0.7869], ["H", "2i", 0.052, 0.9862, 0.829], ["H", "2i", 0.1146, 0.0829, 0.402], ["H", "2i", 0.1523, 0.8403, 0.8777], ["H", "2i", 0.1749, 0.6154, 0.3562], ["H", "2i", 0.1951, 0.9313, 0.5833], ["H", "2i", 0.2997, 0.7951, 0.6443], ["H", "2i", 0.3319, 0.9963, 0.7503], ["H", "2i", 0.3751, 0.5482, 0.5328], ["O", "2i", 0.3113, 0.5911, 0.808], ["N", "2i", 0.0251, 0.2431, 0.3065], ["I", "2i", 0.2728, 0.8406, 0.2043], ["Br", "2i", 0.1228, 0.3311, 0.8938], ["Br", "2i", 0.383, 0.1846, 0.1001], ["Cl", "2i", 0.4054, 0.2509, 0.5822]], "relaxed_in": "r²SCAN+rVV10", "before_relaxation": {"source": "a measured one from the Crystallography Open Database", "space_group": "P-1", "cell": {"a": 8.574, "b": 9.161, "c": 9.251, "alpha": 105.32, "beta": 94.02, "gamma": 95.61}, "sites": [["C", "2i", 0.032, 0.3691, 0.2812], ["C", "2i", 0.1033, 0.8898, 0.7783], ["C", "2i", 0.1409, 0.1945, 0.3921], ["C", "2i", 0.1522, 0.4828, 0.3571], ["C", "2i", 0.233, 0.9025, 0.6799], ["C", "2i", 0.2587, 0.3053, 0.4676], ["C", "2i", 0.2653, 0.4503, 0.4512], ["C", "2i", 0.3435, 0.422, 0.9557], ["C", "2i", 0.3988, 0.5565, 0.9015], ["C", "2i", 0.4413, 0.3651, 0.0391], ["H", "2i", 0.0451, 0.6098, 0.7837], ["H", "2i", 0.0629, 0.9874, 0.81], ["H", "2i", 0.1387, 0.0962, 0.4027], ["H", "2i", 0.1451, 0.8648, 0.8677], ["H", "2i", 0.1553, 0.58, 0.3436], ["H", "2i", 0.1927, 0.929, 0.5921], ["H", "2i", 0.2747, 0.8065, 0.6498], ["H", "2i", 0.3156, 0.9799, 0.7349], ["H", "2i", 0.3456, 0.5253, 0.5034], ["O", "2i", 0.3168, 0.5923, 0.8049], ["N", "2i", 0.0273, 0.2288, 0.3019], ["I", "2i", 0.2607, 0.8297, 0.1973], ["Br", "2i", 0.1329, 0.3365, 0.8912], ["Br", "2i", 0.3863, 0.185, 0.0969], ["Cl", "2i", 0.4072, 0.2543, 0.5738]]}}, "values": {"formation_energy_eV_per_atom": -0.095, "energy_above_hull_meV_per_atom": 277, "cohesive_energy_eV_per_atom": 4.56, "band_gap_eV": 1.09, "gap_is_direct": true, "least_direct_gap_eV": 1.09, "density_g_per_cm3": 2.46, "volume_Å3_per_atom": 13.02, "magnetic_order": "none", "formation_energy_with_spin_orbit_eV_per_atom": -0.094, "band_gap_with_spin_orbit_eV": 0.9, "least_direct_gap_with_spin_orbit_eV": 0.9, "covalent_groups_of_non_metals_per_formula_unit": {"C7H9ClN": 2, "C6Br4O2": 1}, "dimensions_of_bonding": 0, "is_polar": false, "nearest_neighbours_Å": {"C–H": 1.08, "C–O": 1.22, "C–N": 1.34, "C–C": 1.35, "C–Cl": 1.72, "C–Br": 1.88, "H–I": 2.87}, "neighbours": {"C1 and C3": "1 H at 1.08 Å, 1 N at 1.34 to 1.35 Å and 1 C at 1.38 Å (N–C–C 120°)", "C2": "2 H at 1.09 Å (109° apart), 1 N at 1.49 Å and 1 C at 1.51 Å (N–C–C 111°)", "C4 and C7": "1 H at 1.08 to 1.09 Å and 2 C at 1.38 to 1.39 Å (C–C–C 119 to 120°)", "C5": "3 H at 1.09 Å and 1 C at 1.51 Å", "C6": "2 C at 1.38 and 1.39 Å (120° apart) and 1 Cl at 1.72 Å", "C8 and C10": "2 C at 1.35 to 1.48 Å (121 to 122° apart) and 1 Br at 1.88 to 1.89 Å", "C9": "1 O at 1.22 Å and 2 C at 1.48 Å", "H1, H2, H3, H4, H5, H6, H7, H8 and H9": "1 C at 1.08 to 1.09 Å", "O": "1 C at 1.22 Å", "N": "3 C (1 at 1.34, 1 at 1.35 and 1 at 1.49 Å)", "I": "2 H at 2.87 Å (93° apart)", "Br1 and Br2": "1 C at 1.88 to 1.89 Å", "Cl": "1 C at 1.72 Å"}, "lowest_mixture_of_other_formulas": [{"formula": "C", "share_of_atoms": 0.389}, {"formula": "NH4Br", "space_group": "P-43m", "share_of_atoms": 0.24, "formation_energy_eV_per_atom": -0.6, "structure_is_from": "the Materials Project"}, {"formula": "(H3O)Br", "space_group": "R3m", "share_of_atoms": 0.171, "formation_energy_eV_per_atom": -0.827, "structure_is_from": "the Materials Project"}, {"formula": "HCl", "space_group": "Cmc2_1", "share_of_atoms": 0.069, "formation_energy_eV_per_atom": -0.632, "structure_is_from": "the Materials Project"}, {"formula": "CH4", "space_group": "I-43m", "share_of_atoms": 0.057, "formation_energy_eV_per_atom": -0.258, "structure_is_from": "the Materials Project"}, {"formula": "I7Br", "space_group": "Cm", "share_of_atoms": 0.046, "formation_energy_eV_per_atom": -0.033, "structure_is_from": "our own calculations"}, {"formula": "(H3O)Cl", "space_group": "R3m", "share_of_atoms": 0.029, "formation_energy_eV_per_atom": -0.969, "structure_is_from": "the Materials Project"}], "energy_above_that_mixture_meV_per_atom": 277}, "measured": ["Measured at an unlisted temperature: a = 8.574 Å, b = 9.161 Å, c = 9.251 Å, α = 105.32°, β = 94.02° and γ = 95.61° (CrystEngComm, 2021; COD 7243824). The relaxed volume is 6.2% smaller. In the measured cell, the relaxed fractional coordinates put every atom but H within 0.20 Å of its measured place, and every H within 0.37 Å. A measured place of H is often rough, above all where it was found with X-rays, which hardly see H and put it too near the atom that it is bonded to."], "notes_on_the_results": {"notes": ["DFT reaches this structure both by itself and after a learned potential has taken the relaxation's first steps. No distortion of lower symmetry was looked for, except any that an order of spins or orbitals brings, so the crystal may be unstable against one.", "Its volume ends 6% smaller than in the measured structure from which it began. The calculation leaves out thermal and zero-point expansion.", "The strongest bonds, judged by their lengths, form separate C₇H₉NCl and C₆O₂Br₄ groups and single I atoms, and the shortest contact between those is H–O at 2.17 Å. Between atoms other than H it is C–O at 2.97 Å.", "The formation energy is relative to graphite, H₂ molecules, O₂ molecules, N₂ molecules, solid I₂, solid Br₂ and Cl₂ molecules.", "No moments survive from a start with parallel spins.", "The band gap is direct, at Γ.", "In our tests on crystals of molecules, so narrow a gap in r²SCAN+rVV10 was typically 25 to 40% narrower than HSE06's, which may itself be too narrow."]}, "run_times": {"relaxation_and_ground_state": ["The learned potential PET-MAD, first guess at the structure, which DFT may not use (50 atoms): 34 s on 4 vCPUs (AMD EPYC).", "r²SCAN+rVV10 single point, 3 runs (50 atoms): from 5 s (12 k-points) to 19 s (18 k-points, spin-polarised) on 16 vCPUs (AMD EPYC), summing to 41 s.", "r²SCAN+rVV10 relaxation, 5 runs (50 atoms): from 19 s (36 k-points, 2 steps) to 64 s (72 k-points, 2 steps) on 16 vCPUs (AMD EPYC), summing to 3.1 min.", "r²SCAN+rVV10 single point with band energies, 2 runs (50 atoms, 18 k-points): 16 s (bands at 76 k-points) and 17 s (bands at 30 k-points) on 16 vCPUs (AMD EPYC).", "r²SCAN+rVV10+SOC single point with band energies, 2 runs (50 atoms, 12 k-points): 24 s (bands at 14 k-points) and 29 s (with a search for the band edges over many further k-points) on 16 vCPUs (AMD EPYC).", "Together these used 87 vCPU-minutes."]}}